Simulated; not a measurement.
{"formula": "La2Mo3O12", "space_group": "C2/c", "property": "dielectric response", "method": {"name": "r²SCAN perturbation theory, at 0 K", "program": "dft", "known_error": "In our tests against measurements, in r²SCAN, electronic permittivities under 5, in transition metals' compounds, were typically 10% off (4 crystals), and static ones under 20 were 4% off (85, mostly measured at room temperature)."}, "notes": ["The indices and the reflectance, at normal incidence, hold well below the gap and above the vibrations, and the polarisability is by Clausius and Mossotti's relation. A single permittivity is a mean over directions, and the single index and the reflectance follow from the mean electronic permittivity. The principal indices are listed lowest first, and the birefringence is their spread.", "Tensors have x along a and y in the plane of a and b, and a Born tensor is that of the atom at its site's listed position, with a row for each direction of the field. An element's sites are numbered in the structure's order.", "The listed frequencies are harmonic, at Γ and transverse, with each degenerate set given once. Stability away from Γ wasn't calculated.", "The remaining notes are on the crystal's structure and ground state.", "In a wide-gap oxide of Ti, V, Nb, Ta, Mo or W, the gap in r²SCAN is typically 0 to 15% below the measured edge of absorption, by our tests."], "structure": {"cell": {"a": 7.594, "b": 11.909, "c": 12.035, "beta": 108.26}, "sites": [["La", "8f", 0.1706, 0.1236, 0.0908], ["Mo", "4e", 0, 0.8751, 0.25], ["Mo", "8f", 0.1656, 0.3708, 0.5746], ["O", "8f", 0.0169, 0.447, 0.9007], ["O", "8f", 0.0621, 0.2748, 0.4616], ["O", "8f", 0.1203, 0.2036, 0.8797], ["O", "8f", 0.157, 0.0442, 0.4576], ["O", "8f", 0.1622, 0.0385, 0.7168], ["O", "8f", 0.232, 0.1978, 0.291]], "relaxed_in": "r²SCAN", "starting_structure": "a calculated one from the Materials Project"}, "values": {"static_permittivity": 12.0, "electronic_permittivity": 3.83, "ionic_permittivity": 8.18, "refractive_index": 1.96, "principal_refractive_indices": [1.95, 1.956, 1.965], "birefringence": 0.015, "reflectance_below_the_gap": 0.105, "electronic_polarisability_Å3_per_formula_unit": 29.9, "static_permittivity_tensor": [[12.9, 0, -0.2], [0, 10.3, 0], [-0.2, 0, 12.8]], "electronic_permittivity_tensor": [[3.86, 0, -0.01], [0, 3.8, 0], [-0.01, 0, 3.83]], "born_charges_e": [{"site": "La", "mean": 4.88, "tensor": [[5.03, 0.11, -0.23], [0.07, 4.65, -0.04], [0.28, 0, 4.97]]}, {"site": "Mo1", "mean": 4.53, "tensor": [[3.85, 0, 0.45], [0, 4.99, 0], [-0.39, 0, 4.75]]}, {"site": "Mo2", "mean": 4.63, "tensor": [[4.92, 0.03, 0.06], [0.27, 4.6, 0.39], [-0.26, -0.11, 4.37]]}, {"site": "O1", "mean": -1.82, "tensor": [[-3.32, -0.7, 0.19], [-0.78, -1.39, -0.09], [0.14, -0.19, -0.76]]}, {"site": "O2", "mean": -1.9, "tensor": [[-1.34, -0.44, -0.44], [-0.66, -2.46, -1.36], [-0.47, -1.49, -1.9]]}, {"site": "O3", "mean": -2.15, "tensor": [[-1.19, -0.46, -0.47], [-0.61, -2.2, -1.18], [-0.48, -0.98, -3.07]]}, {"site": "O4", "mean": -2.3, "tensor": [[-3.33, -1.07, 0.39], [-1.04, -2.33, 0.64], [0.43, 0.45, -1.24]]}, {"site": "O5", "mean": -1.76, "tensor": [[-1.85, 1.32, 0.5], [1.27, -2.21, -0.66], [0.61, -0.62, -1.21]]}, {"site": "O6", "mean": -1.85, "tensor": [[-0.86, -0.12, -0.24], [-0.08, -1.15, 0.45], [-0.06, 0.56, -3.54]]}], "infrared_active_frequencies_cm-1": [47, 55, 88, 94, 103, 104, 115, 116, 124, 134, 135, 152, 153, 164, 174, 190, 190, 209, 210, 234, 248, 259, 289, 299, 308, 313, 318, 331, 347, 357, 364, 371, 382, 398, 414, 421, 721, 722, 733, 770, 810, 811, 825, 863, 889, 917, 919, 930], "permittivity_that_each_adds": [0.0, 0.1, 0.05, 0.04, 0.23, 0.05, 0.24, 0.6, 1.1, 0.15, 1.07, 0.75, 0.35, 0.18, 0.18, 0.29, 0.01, 0.13, 0.18, 0.01, 0.01, 0.43, 0.18, 0.01, 0.17, 0.15, 0.0, 0.0, 0.06, 0.0, 0.01, 0.04, 0.01, 0.1, 0.01, 0.0, 0.25, 0.19, 0.16, 0.15, 0.26, 0.06, 0.13, 0.04, 0.01, 0.0, 0.02, 0.02], "other_optical_frequencies_cm-1": [52, 55, 75, 92, 94, 97, 108, 108, 112, 129, 131, 138, 140, 152, 154, 187, 194, 207, 210, 216, 233, 234, 246, 250, 289, 289, 306, 320, 328, 338, 350, 364, 368, 374, 379, 388, 390, 406, 412, 741, 741, 762, 782, 811, 821, 838, 840, 904, 911, 919, 929], "highest_polar_longitudinal_frequency_cm-1": 952}, "ground_state": {"method": "r²SCAN", "program": "dft", "energy_above_hull_meV_per_atom": 0, "magnetic_order": "none"}, "notes_on_the_results": {"notes": ["Of the 8.18 that the ions add to the mean permittivity, 1.10 comes from the vibration at 124 cm⁻¹ (kinetic energy 42% La, 41% O and 18% Mo), 1.07 from that at 135 cm⁻¹ (59% O, 24% Mo and 17% La) and 0.75 from that at 152 cm⁻¹ (49% O, 33% La and 18% Mo). The lowest vibration that adds 0.1 or more is at 55 cm⁻¹ (38% Mo, 33% La and 29% O), and adds 0.10. The polar vibrations' mean frequency, weighted by what each adds and taken over inverse squares, is 150 cm⁻¹.", "The lowest optical vibration's kinetic energy is 47% La, 34% Mo and 20% O, and the highest one's 96% O.", "The structure's symmetry forbids piezoelectricity."]}, "run_times": {"this_property": ["r²SCAN DFPT Γ-point phonons, permittivity and Born charges with their ground state (34 atoms, 18 k-points, further k-points of its own for the field's response): 4.8 min on 4 vCPUs (AMD EPYC 9R45)."]}}